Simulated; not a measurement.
{"formula": "KAgFeCl5", "space_group": "C2/c", "property": "band gap", "method": {"name": "HSE06, without phonons or spin–orbit coupling", "program": "dft", "known_error": "In our tests on 44 magnetic insulators of 3d metals, HSE06 missed the measured gap, mostly an edge of absorption, by 0.7 eV on average, and was usually too wide."}, "notes": ["Whether the gap is direct is judged in the zone of the magnetic cell, which is twice as large as the crystal's primitive cell and folds its bands.", "The remaining notes are on the crystal's structure and ground state.", "r²SCAN+U+rVV10 can choose the wrong magnetic order, or give one to a crystal that really has none."], "structure": {"cell": {"a": 8.962, "b": 12.059, "c": 8.653, "beta": 111.29}, "sites": [["K", "4e", 0, 0.3421, 0.25], ["Ag", "4a", 0, 0, 0], ["Fe", "4e", 0, 0.6726, 0.25], ["Cl", "4e", 0, 0.0896, 0.25], ["Cl", "8f", 0.1309, 0.2222, 0.6329], ["Cl", "8f", 0.1639, 0.4338, 0.9489]], "relaxed_in": "r²SCAN+U+rVV10 (U = 2.5 eV on Fe)", "starting_structure": "a calculated one from the Alexandria database"}, "values": {"band_gap_eV": 1.81, "gap_type": "direct", "least_direct_gap_eV": 1.81, "sizes_of_the_largest_moments_within_atomic_spheres_μB": {"Fe": 3.93, "Cl": 0.14}}, "ground_state": {"method": "r²SCAN+U+rVV10", "program": "dft", "energy_above_hull_meV_per_atom": 35, "band_gap_eV": 0.93, "magnetic_order": "antiferromagnetic"}, "run_times": {"this_property": ["HSE06 single point with band energies (32 atoms, 8 k-points, bands at 6 k-points, spin-polarised): 64 s on 32 vCPUs (AMD EPYC)."]}}